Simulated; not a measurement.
{"formula": "Ti3Co2Si4", "space_group": "C2/m", "property": "magnetic ground state among collinear orders", "method": {"name": "r²SCAN", "program": "dft", "known_error": "On metals of V to Ni other than oxides and halides in our tests, it told rightly whether a magnet has a net moment or is an antiferromagnet in 82 of 96, made strong magnets' net moments 14% too large on average, and gave moments to 13 of 22 that have no magnetic order. Its competing phases and elements may have used any of our builds. Put on one zero, their energies agreed within 0.13 meV per atom in nine of ten, but about one magnetic run in fifty ended in another state."}, "notes": ["The moments are spins alone, and a site's is that within a sphere whose radius is about 0.4 of its atom's shortest bond.", "A label such as Ti2 counts that element's sites, in the structure's order.", "r²SCAN puts the magnetic metals Cr, Fe and Co too low in energy beside many of their compounds, so one that has been made can seem unstable, most of all where that element is among its competing phases.", "Plain r²SCAN's moments in the antiferromagnetic metals that we tested were about right where the measured ones are large, but 1 to 2 μB too high where those are about 2 μB or less. Plain r²SCAN also gives moments, small or large, to many metals that have no magnetic order."], "caution": "Some of these results are doubtful; see the notes after them.", "values": {"magnetic_order": "antiferromagnetic", "kind_of_order_is_decided_in_this_method": true, "net_moment_μB_per_formula_unit": 0.0, "site_moments_μB": {"Ti2": [0.09, -0.09], "Co": [0.75, -0.75]}, "list_of_orders": [{"order": "the ground state's order (spins opposed in none of the Co–Co pairs at 2.75 Å, all at 4.58 Å and all at 5.13 Å)", "energy_meV_per_magnetic_atom": -14.2}, {"order": "spins opposed in none of the Co–Co pairs at 2.75 Å, none at 4.58 Å and all at 5.13 Å", "energy_meV_per_magnetic_atom": -10.0}, {"order": "parallel spins", "energy_meV_per_magnetic_atom": 0}, {"order": "spins opposed in none of the Co–Co pairs at 2.75 Å, all at 4.58 Å and none at 5.13 Å", "energy_meV_per_magnetic_atom": 1.1}, {"order": "spins opposed in all of the Co–Co pairs at 2.75 Å, all at 4.58 Å and all at 5.13 Å (0.4 μB on Co)", "energy_meV_per_magnetic_atom": 27}]}, "structure": {"cell": {"a": 9.428, "b": 3.809, "c": 7.232, "beta": 110.49}, "sites": [["Ti", "2a", 0, 0, 0], ["Ti", "4i", 0.3705, 0, 0.3095], ["Co", "4i", 0.316, 0, 0.6407], ["Si", "4i", 0.081, 0, 0.3995], ["Si", "4i", 0.2862, 0, 0.9292]], "relaxed_in": "r²SCAN", "starting_structure": "a calculated one from the Alexandria database"}, "ground_state": {"method": "r²SCAN", "program": "dft", "energy_above_hull_meV_per_atom": 81}, "notes_on_the_results": {"notes": ["By their coarse meshes of k-points, the list's energies can be several meV off.", "Spins are parallel out to 3.81 Å, and opposed in all of the Co–Co pairs at 4.60 Å and in all at 5.08 Å. The spins form (100) layers 1.2 to 3.2 Å apart, two up and two down.", "This is the lowest state found from 13 collinear starts. The list's distances and energies, per Co, are from rougher runs with fewer k-points, on the structure relaxed from parallel spins. With the two compared states relaxed and with the full k-points, this state lies 15.5 meV per Co below parallel spins. The list leaves out further states, from +13.4 up."]}}